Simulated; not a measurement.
{"formula": "CsPbCrF6", "space_group": "Imma", "property": "effective masses", "method": {"name": "r²SCAN+U without spin–orbit coupling or phonons, as the bare bands' conductivity masses, averaged over each edge's carriers at 300 K", "program": "The DFT code and BoltzTraP2 26.3.1"}, "notes": ["A carrier's mass is the harmonic mean over directions.", "The distance to the next band is the least at one k-point, among the states within 0.1 eV of the edge.", "Spin–orbit coupling on its heavy atoms can change the masses markedly.", "The moments are held in their order, which a real crystal may have lost at 300 K. Another order, even of nearly the same energy, can halve or double a heavy mass.", "Values are capped at 50 mₑ. A heavier mass is only rough, and the interpolation's noise can make it far too light.", "These masses can depend strongly on the U, and with the same U two codes differed by a quarter in one of our tests. Real carriers in such a crystal may hop as small polarons, which are left out.", "Coordinates of k are in the reciprocal axes of the conventional cell.", "The remaining notes are on the crystal's structure and ground state.", "In our tests on five chlorides and bromides, the gap in r²SCAN with a U was up to 1.5 eV too narrow. We have tested no fluoride, whose gap may be several eV too narrow.", "r²SCAN+U can choose the wrong magnetic order, or give one to a crystal that really has none."], "caution": "Some of these results are doubtful; see the notes after them.", "values": {"electron_mass_mₑ": 2.3, "electron_masses_by_direction_mₑ": {"along a": 0.78, "along c": "over 50", "along b": "over 50"}, "electron_density_of_states_mass_mₑ": 11, "effective_density_of_conduction_states_at_300_K_per_cm3": 8.8e+20, "conduction_bottom_at": "zone-boundary point k = (0, 0, 1)", "distance_to_the_next_conduction_band_of_its_spin_eV": 0.64, "hole_mass_mₑ": 5.8, "hole_masses_by_direction_mₑ": {"along b": 4.5, "along c": 6.5, "along a": 7.1}, "hole_density_of_states_mass_mₑ": 4.0, "effective_density_of_valence_states_at_300_K_per_cm3": 2e+20, "valence_top_at": "zone-boundary point k = (0.5, 0, 0.5)", "distance_to_the_next_valence_band_of_its_spin_eV": 0.0}, "structure": {"cell": {"a": 7.504, "b": 8.174, "c": 10.475}, "sites": [["Cs", "4e", 0, 0.25, 0.598], ["Pb", "4a", 0, 0, 0], ["Cr", "4c", 0.25, 0.25, 0.25], ["F", "4e", 0, 0.25, 0.2036], ["F", "4e", 0, 0.25, 0.8821], ["F", "16j", 0.2223, 0.0857, 0.3771]], "relaxed_in": "r²SCAN+U (U = 1 eV on Cr)", "starting_structure": "a calculated one from the Alexandria database"}, "ground_state": {"method": "r²SCAN+U", "program": "dft", "energy_above_hull_meV_per_atom": 9, "magnetic_order": "antiferromagnetic"}, "notes_on_the_results": {"notes": ["Electrons, whose edge lies at the zone-boundary point k = (0, 0, 1): 0.78 mₑ along a, 1200 along c and 2200 along b, with a harmonic mean of 2.34. Their density-of-states mass, with all bands and valleys, is 10.7 mₑ. At the edge's own wavevector, the next band of its spin lies 0.72 eV higher. Among the states within 0.1 eV of the edge, that vertical distance falls to about 0.64 eV.", "A check of the slopes at some points suggests that the interpolation makes the holes about 9% too heavy."], "on_the_method": {"known_error": "We have no test on magnets or on bands as narrow as its holes', whose masses depend strongly on the functional and the U, and whose real carriers often hop as small polarons."}}, "run_times": {"this_property": ["r²SCAN+U single point with band energies, 5 runs (18 atoms, 5×5×5 k-mesh, spin-polarised): from 25 s (bands at 57 k-points) to 75 s (bands at 290 k-points) on 16 vCPUs (Intel Xeon), summing to 4.7 min.", "BoltzTraP2, band interpolation and Boltzmann transport (18 atoms, 8 bands, 567 irreducible k-points): 7 s on 4 vCPUs (AMD EPYC).", "Together these used 75 vCPU-minutes."]}}